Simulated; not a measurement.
{"formula": "CaCoNiAs2", "space_group": "I-4m2", "property": "orbital make-up of the electronic states", "method": {"name": "r²SCAN, with Löwdin's projections of the states", "program": "our DFT code", "known_error": "In our tests on 61 crystals, our DFT code and VASP agreed within 0.05 eV on a centre and 1 point on a share nine times in ten, but another choice of orbitals often changes a share by 10 to 60% of itself, and typically moves a centre by 0.1 eV, or by 0.3 for an early metal's d and 0.7 for a metal's p."}, "notes": ["Our DFT code projects the states on free atoms' orbitals, made orthogonal by Löwdin's method, and our own script averages over energy, so counts and shares are approximate.", "A shell's centre is the mean energy of the middle 80% of its filled states, over all its element's atoms, and its marks are the means around their 10% and 90% points. Its count includes its share of the bonds, so a formally empty shell has one too.", "Energies are from the Fermi level, and states are counted down to −12 eV, or −17 for As 4s and As 4p. A shell may have gaps between its marks, so its centre is a mean and needn't be a level. Weight in a distant band can pull a mark far out, and the centre too.", "Densities of states are of both spins, and are converged to about 5%, except beside narrow peaks and in dips. Those at the Fermi level are averaged over about 0.1 eV, so beside a steep edge they take in its tail.", "The rest of the states lies in shells that aren't named, such as most elements' outer s, or in no orbital, as between the atoms. Most metals' empty p shells aren't projected on, so their neighbours' counts and shares take in part of that weight.", "The empty d shell of Ca is projected on for the shares, and not for the counts.", "The d shell of Ca is wide enough to take in part of the neighbours' states, so its weight at the Fermi level can be too high.", "The remaining notes are on the crystal's structure and ground state.", "r²SCAN puts the magnetic metals Cr, Fe and Co too low in energy beside many of their compounds, so one that has been made can seem unstable, most of all where that element is among its competing phases.", "r²SCAN can give a metal moments that are too large, or that the real one lacks, and can choose the wrong order."], "caution": "The crystal's structure or ground state is in some doubt; see the notes after the results.", "structure": {"cell": {"a": 3.985, "c": 10.286}, "sites": [["Ca", "2a", 0, 0, 0], ["Co", "2c", 0, 0.5, 0.25], ["Ni", "2d", 0, 0.5, 0.75], ["As", "4e", 0, 0, 0.3704]], "relaxed_in": "r²SCAN", "starting_structure": "a calculated one from the Open Quantum Materials Database"}, "values": {"filled_shells": {"Co 3d": {"electrons_per_atom": 7.9, "centre_eV": -2.33, "lower_mark_eV": -4.4, "upper_mark_eV": -0.8}, "Ni 3d": {"electrons_per_atom": 8.9, "centre_eV": -2.38, "lower_mark_eV": -4.2, "upper_mark_eV": -1.1}, "As 4s": {"electrons_per_atom": 1.7, "centre_eV": -12.22, "lower_mark_eV": -13.4, "upper_mark_eV": -7.3}, "As 4p": {"electrons_per_atom": 4.0, "centre_eV": -4.49, "lower_mark_eV": -6.4, "upper_mark_eV": -1.5}}, "states_at_the_fermi_level_per_eV_per_atom": 0.37, "mean_states_per_eV_per_atom_in_ranges_from_the_fermi_level": {"−1.5 to 0 eV": 0.75, "−0.3 to 0 eV": 0.36, "0 to 0.3 eV": 0.42, "0 to 1.5 eV": 0.5}, "shares_at_the_fermi_level_percent": {"Co 3d": 31, "As 4p": 28, "Ni 3d": 19, "Ca 3d": 11, "As 4s": 4, "the rest": 7}, "states_at_the_fermi_level_per_eV_per_atom_of_its_element": {"Ca 3d": 0.2, "Co 3d": 0.57, "Ni 3d": 0.35, "As 4s": 0.034, "As 4p": 0.26}}, "ground_state": {"method": "r²SCAN", "program": "our DFT code", "energy_above_hull_meV_per_atom": 1, "magnetic_order": "ferromagnetic", "kind_of_order_is_decided_in_this_method": false}, "notes_on_the_results": {"notes": ["Within 1.5 eV of the Fermi level the density of states, per eV and atom and averaged over about 0.1 eV, is highest (1.42) at −1.25 eV. It stays above half of that from −2.98 to −0.83 eV, which reaches beyond those 1.5 eV. Within 1.5 eV of the Fermi level it is lowest (0.33) at the upper end of that range.", "The remaining notes are on the crystal's structure and ground state.", "The magnetic order is undecided, since the lowest states are too close to rank with confidence."]}, "run_times": {"this_property": ["Our DFT code, r²SCAN single point with density of states, 2 runs (5 atoms, 10×10×10 k-mesh, 18×18×18 k-mesh for the density of states, spin-polarised): 42 to 53 s each on 16 vCPUs (AMD EPYC).", "Of these, the runs added for the analysis of the shells (methods run: r²SCAN) used 14 vCPU-minutes.", "Of these, the runs added for the analysis of the Fermi level (methods run: r²SCAN) used 11 vCPU-minutes.", "A calculation may also rest on runs that weren't added for it."]}}